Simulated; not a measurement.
{"fragment": "Co(CH2CHCH)", "formula": "CoC3H4", "face": "CoAl(110)", "about": "Part of a network of reactions for the thermal atomic layer deposition of CoAl on itself. The slab was cut from the crystal at rev-vdW-DF2's lattice (a = 2.839 Å), and is 6.2 Å thick, with its lowest 50% of atoms held and Al and Co outermost. It's the face that NiAl and RhAl have lowest in rev-vdW-DF2, and its surface energy is 5% above that of CoAl's own lowest, (210), at the middle of the film's range of chemical potentials. In rev-vdW-DF2's tests of this slab with Cl, CO and an adatom, a finer k-mesh than the energies' moved an energy of adsorption by up to 0.02 eV (0.8%), a wider cell (where the site was the same) by 0.006 eV (0.3%), and more held layers by 0.04 eV (1.9%), where the percentages are of those energies' mean size. The clean slab has no moment in rev-vdW-DF2, but r²SCAN+rVV10 has a magnetic state that is 41 meV an atom lower, which isn't used.", "method": "Plane-wave PAW DFT. rev-vdW-DF2 made the structures and vibrations, from starts that learned potentials proposed, and r²SCAN+rVV10, optB88-vdW and RPBE are single points on those structures. optB88-vdW is close kin to rev-vdW-DF2, so their agreement shows little, and RPBE has no dispersion, so it binds large fragments too weakly. A star marks what is adsorbed. Each fragment is alone in its cell on a clean face, where a film that grows is crowded and rough. Energies are electronic, with no zero-point energy unless they say so. The slab is Al32Co32, with its lowest 32 atoms held, in a cell of 0.91 nm² by 22.5 Å, with a dipole correction. Its k-mesh is 2×2 shifted for structures and 3×3 shifted for energies, which are extrapolated from a Gaussian smearing of 0.2 eV. Each energy had a search for lower electronic states. rev-vdW-DF2's also tested for a magnet, and the other methods have spin only where it found one. Free molecules and solids were relaxed in rev-vdW-DF2 too, in cells and meshes of their own, and each method has one cutoff for them and the slab. Atoms count as bonded within 1.22 times the sum of their covalent radii plus 0.1 Å, and hollows of different stacking aren't told apart. Wavenumbers are with the slab held still, so by the reduced mass the stretch of a bond to one of its atoms is too low, by up to about half where that atom is much the lighter.", "search": "The learned potential PET-MAD relaxed 112 starts, which were made by docking it at random sites. It then tried 64 changes to the lowest. Another learned potential relaxed 144 more starts. DFT relaxed 5 of the proposed structures.", "known_errors": ["Against 9 binding energies of H, O and small molecules on Ru, Rh and Ir, derived from measurements, the mean absolute error was 0.33 eV (29% of the mean size) in rev-vdW-DF2, 0.49 (43%) in r²SCAN+rVV10, 0.33 (29%) in optB88-vdW and 0.29 (25%) in RPBE. In rev-vdW-DF2, all of them were too strong. RPBE's error is mostly that of NH₃ and two alkanes, which it binds too weakly or not at all. In rev-vdW-DF2, 7 differences between them of over 0.2 eV (0.61 on average) were 25% off, and 100% had the right sign. So rev-vdW-DF2 missed our pass mark (0.2 eV and 25%, with differences under 50% off and 85% right in sign). Trends between faces are barely tested. No measured case had a halogen, a precursor or a large ligand, or was on Mo or a compound.", "In all 26 whole reactions that were checked against tabulated enthalpies (of metal halides, carbonyls and RuO₄), all four methods put the way from the gaseous precursor to the film too far uphill, by a mean 1.6 to 1.9 eV a molecule (47% to 57% of the mean size). Their spread doesn't show this error, and how it's shared among the steps is unknown.", "A random 75 early fragments were searched again, about three times as hard and from another seed. In rev-vdW-DF2 that found a state over 0.1 eV lower (3% of a mean formation energy) in 6 of them, by at most 0.8 eV. The larger ones among them had had about 50 to 65 starts on PET-MAD, where later ones have 112."], "first_starts_that_became_something_else_on_PET-MAD": {"CoH(CHCHCH)*": 7, "Co(CHCHCH)* + H*": 3, "Co(CH2CCH)* + H*": 2, "Co(CH2CHC)* + H*": 1, "others": 1}, "formation_energy_eV": {"reaction": "Co(solid) + 3 CH4(g) → Co(CH2CHCH)* + 4 H2(g)", "rev-vdW-DF2": 3.65, "optB88-vdW": 3.69, "RPBE": 4.52, "range": "0.87 eV, 22% of their mean size (0.04 eV without RPBE)", "signs": "agree"}, "in_rev-vdW-DF2": {"bonded": "Co to 2 Al and 2 Co; C to 1 Al and 2 Co; C to 1 Co", "bonds_to_the_slab_Å": {"Co1–Co(s)": [2.23, 2.24], "Co1–Al(s)": [2.5, 2.52], "C2–Co(s)": [1.93, 2.06], "C2–Al(s)": [2.21], "C4–Co(s)": [2.22]}, "own_bonds_Å": {"C2–H3": 1.13, "Co1–C4": 2.36, "C2–C4": 1.46, "C4–H5": 1.1, "Co1–C6": 1.99, "C4–C6": 1.44, "C6–H7": 1.1, "C6–H8": 1.1}, "bader_charge_e": -1.18, "bader_charges_e": {"Co1": -0.31, "C2": -0.6, "H3": -0.04, "C4": -0.11, "H5": 0.02, "C6": -0.2, "H7": 0.04, "H8": 0.03}, "work_function_eV": {"clean": 5.0, "with_it": 4.46}, "d_band_centre_of_the_bonded_atoms_when_clean_eV": -0.72, "moment_of_the_cell_μB": 3.15, "largest_move_of_a_slab_atom_Å": 0.31, "wavenumbers_cm-1": "93 118 144 168 212 258 318 395 464 573 586 770 826 879 936 1072 1160 1229 1327 1400 2672 2975 2977 3059", "poses_and_their_eV_above_it_on_the_structures_mesh": [["Co to 2 Al and 2 Co; C to 1 Al and 2 Co; C to 1 Co", 0.0], ["Co to 2 Al and 2 Co; C to 1 Al and 2 Co; H to 1 Co", 0.07], ["Co to 2 Al and 2 Co; C to 1 Al and 1 Co (×2); H to 1 Co", 0.1], ["Co to 2 Al and 2 Co; C to 1 Co", 0.18]], "structure_Å": "Co1 0.00 0.00 1.47; C2 2.25 2.30 1.38; H3 3.12 1.78 1.88; C4 1.06 1.99 2.16; H5 0.30 2.78 2.29; C6 0.92 0.85 3.02; H7 0.19 0.91 3.84; H8 1.83 0.27 3.25; Al(s) -1.61 1.21 -0.01; Al(s) 1.71 -1.13 0.00; Co(s) 1.01 1.38 0.03; Co(s) -0.84 -1.24 -0.18; Al(s) 3.45 1.15 -0.08; Co(s) 2.47 3.51 -0.09"}, "notes_on_the_results": {"doubts": ["It has a moment, but r²SCAN+rVV10 would make the whole slab a magnet. So that method ran without spin, and its energy includes rev-vdW-DF2's change with spin, of -0.24 eV.", "The solid metal has r²SCAN+rVV10's own change with spin, which is larger than rev-vdW-DF2's. So no energy against it is given in that method where the surface takes rev-vdW-DF2's."]}, "run_times": ["a search for a fragment's poses with the learned potential PET-MAD (72 atoms): 444 s on 16 vCPUs (AMD EPYC).", "relaxations with a learned potential, and not DFT (72 atoms): 27 s on one shared H100.", "rev-vdW-DF2 relaxation of a slab, 6 runs (64 to 72 atoms): 17 to 308 s each on 16 vCPUs (AMD EPYC).", "rev-vdW-DF2 single point on a slab, with a search for lower electronic states, 5 runs (64 to 72 atoms): 11 to 756 s each on 16 vCPUs (AMD EPYC).", "r²SCAN+rVV10 single point on a slab, with a search for lower electronic states, 2 runs (64 to 72 atoms): 62 to 115 s each on 16 vCPUs (AMD EPYC).", "optB88-vdW single point on a slab, with a search for lower electronic states, 2 runs (64 to 72 atoms): 23 to 645 s each on 16 vCPUs (AMD EPYC).", "RPBE single point on a slab, with a search for lower electronic states, 2 runs (64 to 72 atoms): 15 to 474 s each on 16 vCPUs (AMD EPYC).", "rev-vdW-DF2 force constants of an adsorbate by finite differences in the DFT code, 2 runs (72 atoms): 611 to 661 s each on 16 vCPUs (AMD EPYC, Intel Xeon)."]}